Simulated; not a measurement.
{"formula": "Ti2Cr3Si4", "space_group": "P2_1/c", "property": "relaxed structure and formation energy", "method": {"name": "r²SCAN", "program": "dft", "known_error": "On magnetic metals in our tests, it missed measured formation enthalpies by 0.08 eV per atom and volumes by 2% on average. Its competing phases and elements may have used any of our builds. Put on one zero, their energies agreed within 0.13 meV per atom in nine of ten, but about one magnetic run in fifty ended in another state."}, "notes": ["A learned potential took the relaxation's first steps, and DFT finished it. No distortion of lower symmetry was looked for, except any that an order of spins or orbitals brings, so the crystal may be unstable against one.", "The hull is built from a list of measured and predicted phases of these elements, in the same method. Most of those were relaxed by a learned potential and then loosely by DFT, which in a few left the potential's cell as it was.", "In our tests the cohesive energies of 22 transition metals missed by 0.4 eV per atom on average, and a compound carries its elements' errors in proportion.", "The states at the Fermi level are averaged over about 0.1 eV.", "A label such as Cr1 counts that element's sites, in the structure's order.", "The formation energy is relative to ω-Ti (lower in r²SCAN than its usual form), antiferromagnetic bcc Cr and diamond Si.", "Our list of phases has no other structure of this formula, so none was compared.", "r²SCAN puts the magnetic metals Cr, Fe and Co too low in energy beside many of their compounds, so one that has been made can seem unstable, most of all where that element is among its competing phases. In our tests, the formation energies of CoSb, Co₂P, Zr₂Co, HfCo₂, FeGe, FeSi and Cr₃Si lay about 0.1 to 0.2 eV per atom above measured ones, but those of Pt's alloys with Cr or Fe (CrPt₃, FePt, FePt₃ and Fe₃Pt) lay about as far below.", "r²SCAN can give a metal moments that are too large, or that the real one lacks, and can choose the wrong order."], "structure": {"cell": {"a": 6.359, "b": 6.335, "c": 6.272, "beta": 109.67}, "sites": [["Ti", "4e", 0.3097, 0.1686, 0.4398], ["Cr", "2a", 0, 0, 0], ["Cr", "4e", 0.2518, 0.6615, 0.2492], ["Si", "4e", 0, 0.1338, 0.633], ["Si", "4e", 0.4162, 0.5428, 0.6417]], "relaxed_in": "r²SCAN", "before_relaxation": {"source": "a calculated one from the Alexandria database", "space_group": "P2_1/c", "cell": {"a": 6.354, "b": 6.358, "c": 6.262, "beta": 109.82}, "sites": [["Ti", "4e", 0.3106, 0.1686, 0.4415], ["Cr", "2a", 0, 0, 0], ["Cr", "4e", 0.2539, 0.6628, 0.2506], ["Si", "4e", 0.0014, 0.1338, 0.6345], ["Si", "4e", 0.4151, 0.5425, 0.6423]]}}, "values": {"formation_energy_eV_per_atom": -0.496, "energy_above_hull_meV_per_atom": 19, "cohesive_energy_eV_per_atom": 4.77, "band_gap_eV": 0.0, "states_at_fermi_level_per_eV_per_atom": 0.38, "unenhanced_sommerfeld_coefficient_mJ_per_K2_per_mol_of_atoms": 0.89, "density_g_per_cm3": 5.08, "volume_Å3_per_atom": 13.22, "magnetic_order": "antiferromagnetic", "kind_of_order_is_decided_in_this_method": true, "net_moment_μB_per_formula_unit": 0.0, "dimensions_of_bonding": 3, "is_polar": false, "nearest_neighbours_Å": {"Cr–Si": 2.35, "Ti–Si": 2.57}, "neighbours": {"Ti": "7 Si at 2.57 to 2.74 Å, 4 Cr at 2.96 to 3.01 Å and 3 Ti (1 at 3.12 and 2 at 3.30 Å)", "Cr1": "6 Si (2 at 2.45, 2 at 2.47 and 2 at 2.51 Å), 4 Cr (2 at 2.79 and 2 at 2.81 Å) and 4 Ti (2 at 2.99 and 2 at 3.00 Å)", "Cr2": "6 Si at 2.35 to 2.45 Å, 2 Cr at 2.79 and 2.81 Å and 2 Ti at 2.96 and 3.01 Å", "Si1": "5 Cr at 2.36 to 2.47 Å, 1 Si at 2.38 Å and 3 Ti (1 at 2.57, 1 at 2.65 and 1 at 2.67 Å)", "Si2": "4 Cr at 2.35 to 2.51 Å, 1 Si at 2.42 Å and 4 Ti at 2.57 to 2.74 Å"}, "lowest_mixture_of_other_formulas": [{"formula": "Ti2Cr4Si5", "space_group": "Ibam", "share_of_atoms": 0.815, "formation_energy_eV_per_atom": -0.484, "structure_is_from": "the Materials Project"}, {"formula": "Ti3Cr2Si3", "space_group": "P6_3/mcm", "share_of_atoms": 0.148, "formation_energy_eV_per_atom": -0.621, "structure_is_by_analogy": true}, {"formula": "TiSi", "space_group": "Pnma", "share_of_atoms": 0.037, "formation_energy_eV_per_atom": -0.796, "structure_is_from": "the Materials Project"}], "energy_above_that_mixture_meV_per_atom": 19}, "run_times": {"relaxation_and_ground_state": ["The learned potential PET-OMat, first guess at the structure, which DFT may not use (18 atoms): 8 s on 4 vCPUs (Intel Xeon).", "r²SCAN single point (18 atoms, 40 k-points, spin-polarised): 17 s on 4 vCPUs (AMD EPYC).", "r²SCAN single point, 25 runs: from 8 s (18 atoms, 180 k-points, light settings) to 71 s (18 atoms, 180 k-points, spin-polarised, light settings) on 16 vCPUs (AMD EPYC), summing to 16 min.", "r²SCAN relaxation, 4 runs (spin-polarised): from 45 s (36 atoms, 90 k-points, 6 steps) to 3.7 min (18 atoms, 144 k-points, 10 steps) on 16 vCPUs (AMD EPYC), summing to 6.1 min.", "r²SCAN single point, 5 runs (spin-polarised, light settings): from 50 s to 7.2 min (both of those: 18 atoms, 180 k-points) on 16 vCPUs (AMD EPYC), summing to 14 min.", "r²SCAN single point with band energies (36 atoms, 192 k-points, bands at 181 k-points, spin-polarised): 2.2 min on 16 vCPUs (AMD EPYC).", "Together these used 10 vCPU-hours."]}}